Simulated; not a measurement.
{"material": "amorphous Sn₀.₇Zr₀.₃O₂ on Si", "family": "amorphous insulators on silicon, germanium and other cubic channels", "design": {"channel": "Si", "host": "Sn", "guest": "Zr", "share": 0.3, "nitrogen": 0}, "what": "one periodic stack of amorphous Sn₀.₇Zr₀.₃O₂ and Si(001), with two interfaces", "formula": "Sn28Zr12O96Si88", "method": "A stack is periodic, with two abrupt interfaces on Si(001), and has no native oxide, interlayer, hydrogen or fixed charge. The insulator has just enough extra anions to take the electrons of the faces' cut bonds. The insulator was melted and quenched between the faces by the learned potential PET-MAD, with every mass set to 25 u, under restraints that keep the channel whole, its back bonds free of anions, the anions apart and the film unpolarised. Then r²SCAN relaxed it for up to about eight steps at one k-point, with the channel's inner planes held, and lined up the two sides by the potentials at their atoms. The insulator's edges are medians over 6 cells of the glass alone, which PET-MAD quenched and r²SCAN relaxed. They are from PBE0 with 1/ε∞ of exact exchange, in one snapshot of PET-MAD's zero-point and 300 K vibrations. The channel's edges are HSE06's at r²SCAN's lattice, with the valence edge raised as spin–orbit coupling raises r²SCAN's. The code is our DFT code, but for the channel's lattice and spin–orbit shift and the glass's ε∞, which are VASP's.", "check_against_measurements": {"summary": "This method failed its check, against internal photoemission from one group on 12 channels and photoemission from seven groups on silicon. Between channels, a change in the insulator's conduction edge over the channel's valence edge was 0.68 eV off (root mean square), where 0.5 was allowed and predicting no change gives 0.70. A change of insulator was 0.69 eV off for electrons, against 0.64, and 0.87 for holes, against 0.92. Without silica, both were about twice as far off as predicting no change. Against internal photoemission, the conduction edges of insulators other than silica lay 0.5 eV too low on silicon, on average, and 0.5 eV too high on germanium. Barriers for holes were 0.7 eV too high on average, and Al₂O₃'s and HfO₂'s on silicon 0.9 to 2.3 eV too high. Nine of the alloy channels weren't compared, SiGe among them. The channel's gap, which the barrier for electrons subtracts, is unchecked, as are the density, the permittivity and the bonds.", "properties": {}}, "caveats": ["The potential feels no long-range field, and it sets where the ions near the interface end up, and so the interface's dipole. Melting eight pairs again in r²SCAN moved their mean barriers by up to 0.7 eV, and the standard errors leave that out.", "A stack has a gap if r²SCAN gives it over 0.3 eV at its one k-point. The others are averaged in, and the mean is unsound if they are the majority.", "By our own rule, a cell is partly crystallised if its cations' strongest Bragg peak is over half a perfect crystal's. Glassy ones have 0.15 to 0.4 of it, and some lie between.", "The hybrid's gaps of these glasses can miss those of real films by about 2 eV either way. Silica's is 9.9 eV against a measured 8.9 (Afanas'ev and Stesmans, 2000)."], "this_stack": {"electron_barrier_ev": null, "hole_barrier_ev": null, "r2scan_gap_at_one_k_point_ev": 0.263}, "mean_of_all_stacks": {"electron_barrier_ev": null, "hole_barrier_ev": null, "percent_with_a_gap": 10.0}, "partly_crystallised": false, "strongest_bragg_peak_of_the_cations": 0.381, "mean_atom_of_the_channel_faces": {"bonds_to_insulator_anions": 2.125, "bonds_to_insulator_cations": 0.0, "bonds_along_the_face": 0.0, "share_with_under_four_bonds": 0.0}, "largest_force_left_ev_angstrom": 0.117, "quench_ps": 14.1, "structure_from_learned_potential": {"lattice_angstrom": [[10.88, 0.0, 0.0], [0.0, 10.88, 0.0], [0.0, 0.0, 31.562]], "sites_fractional": [["Si", 0.0181, 0.0128, 0.4279], ["Si", 0.2265, 0.2208, 0.4338], ["Si", 0.0258, 0.5179, 0.4322], ["Si", 0.2379, 0.7211, 0.43], ["Si", 0.5168, 0.0232, 0.4284], ["Si", 0.7378, 0.2158, 0.4328], ["Si", 0.517, 0.5217, 0.4366], ["Si", 0.6943, 0.7592, 0.438], ["Si", 0.1248, 0.3669, 0.3907], ["Si", 0.3731, 0.1301, 0.3882], ["Si", 0.1341, 0.872, 0.3884], ["Si", 0.3762, 0.6135, 0.3877], ["Si", 0.6302, 0.375, 0.3943], ["Si", 0.8758, 0.1203, 0.3855], ["Si", 0.6135, 0.8778, 0.3846], ["Si", 0.8887, 0.619, 0.3877], ["Si", 0.9984, 0.2511, 0.3448], ["Si", 0.2535, 0.0004, 0.3449], ["Si", 0.004, 0.7533, 0.3445], ["Si", 0.2474, 0.4927, 0.3455], ["Si", 0.502, 0.2571, 0.3469], ["Si", 0.7493, 0.9963, 0.3438], ["Si", 0.4936, 0.7455, 0.344], ["Si", 0.7494, 0.4982, 0.3469], ["Si", 0.125, 0.125, 0.3016], ["Si", 0.375, 0.375, 0.3016], ["Si", 0.125, 0.625, 0.3016], ["Si", 0.375, 0.875, 0.3016], ["Si", 0.625, 0.125, 0.3016], ["Si", 0.875, 0.375, 0.3016], ["Si", 0.625, 0.625, 0.3016], ["Si", 0.875, 0.875, 0.3016], ["Si", 0.0, 0.0, 0.2585], ["Si", 0.25, 0.25, 0.2585], ["Si", 0.0, 0.5, 0.2585], ["Si", 0.25, 0.75, 0.2585], ["Si", 0.5, 0.0, 0.2585], ["Si", 0.75, 0.25, 0.2585], ["Si", 0.5, 0.5, 0.2585], ["Si", 0.75, 0.75, 0.2585], ["Si", 0.125, 0.375, 0.2154], ["Si", 0.375, 0.125, 0.2154], ["Si", 0.125, 0.875, 0.2154], ["Si", 0.375, 0.625, 0.2154], ["Si", 0.625, 0.375, 0.2154], ["Si", 0.875, 0.125, 0.2154], ["Si", 0.625, 0.875, 0.2154], ["Si", 0.875, 0.625, 0.2154], ["Si", 0.0, 0.25, 0.1724], ["Si", 0.25, 0.0, 0.1724], ["Si", 0.0, 0.75, 0.1724], ["Si", 0.25, 0.5, 0.1724], ["Si", 0.5, 0.25, 0.1724], ["Si", 0.75, 0.0, 0.1724], ["Si", 0.5, 0.75, 0.1724], ["Si", 0.75, 0.5, 0.1724], ["Si", 0.125, 0.125, 0.1293], ["Si", 0.375, 0.375, 0.1293], ["Si", 0.125, 0.625, 0.1293], ["Si", 0.375, 0.875, 0.1293], ["Si", 0.625, 0.125, 0.1293], ["Si", 0.875, 0.375, 0.1293], ["Si", 0.625, 0.625, 0.1293], ["Si", 0.875, 0.875, 0.1293], ["Si", 0.9962, 0.0104, 0.0857], ["Si", 0.2517, 0.2459, 0.0849], ["Si", 0.9989, 0.5034, 0.0857], ["Si", 0.2477, 0.7499, 0.0856], ["Si", 0.4987, 0.0022, 0.0841], ["Si", 0.7464, 0.2506, 0.0846], ["Si", 0.4992, 0.5022, 0.0847], ["Si", 0.7465, 0.7495, 0.086], ["Si", 0.1354, 0.3845, 0.0462], ["Si", 0.3769, 0.1277, 0.0378], ["Si", 0.1271, 0.8881, 0.0455], ["Si", 0.367, 0.6213, 0.0409], ["Si", 0.6236, 0.3771, 0.0406], ["Si", 0.8681, 0.1274, 0.039], ["Si", 0.6162, 0.8662, 0.0419], ["Si", 0.8743, 0.6301, 0.0423], ["Si", 0.9244, 0.2535, 0.9795], ["Si", 0.2669, 0.9804, 0.9961], ["Si", 0.9814, 0.7856, 0.0054], ["Si", 0.2635, 0.4752, 0.996], ["Si", 0.4804, 0.2754, 0.9939], ["Si", 0.7593, 0.9705, 0.9999], ["Si", 0.4694, 0.766, 0.9961], ["Si", 0.7732, 0.4838, 0.9993], ["Sn", 0.4043, 0.059, 0.8208], ["Zr", 0.9198, 0.354, 0.6201], ["O", 0.0058, 0.2075, 0.8511], ["O", 0.7508, 0.3843, 0.6335], ["O", 0.7001, 0.5218, 0.7149], ["O", 0.2019, 0.54, 0.9553], ["Sn", 0.8391, 0.4693, 0.7498], ["Sn", 0.7155, 0.963, 0.7711], ["O", 0.4993, 0.6538, 0.7528], ["Sn", 0.9213, 0.0332, 0.8393], ["Sn", 0.3254, 0.724, 0.8455], ["O", 0.3861, 0.1229, 0.6064], ["Zr", 0.3802, 0.2928, 0.6241], ["Sn", 0.871, 0.8643, 0.6741], ["O", 0.5215, 0.6977, 0.5346], ["O", 0.0256, 0.9977, 0.8935], ["O", 0.7293, 0.8072, 0.6412], ["O", 0.2378, 0.3289, 0.5781], ["O", 0.4652, 0.2291, 0.8478], ["Zr", 0.6843, 0.1548, 0.9158], ["O", 0.2152, 0.9128, 0.6291], ["O", 0.9898, 0.2474, 0.6676], ["Zr", 0.894, 0.1404, 0.7127], ["Sn", 0.8605, 0.8719, 0.5145], ["Sn", 0.1698, 0.7786, 0.6699], ["O", 0.8277, 0.8462, 0.7382], ["O", 0.5027, 0.4591, 0.8093], ["O", 0.4718, 0.4751, 0.4844], ["Sn", 0.1418, 0.5278, 0.7861], ["O", 0.6251, 0.1195, 0.4423], ["Zr", 0.5045, 0.1179, 0.7225], ["Zr", 0.6187, 0.6593, 0.8076], ["O", 0.8499, 0.0861, 0.7806], ["O", 0.704, 0.3133, 0.8705], ["O", 0.8087, 0.2444, 0.4763], ["O", 0.1305, 0.6215, 0.4411], ["O", 0.0747, 0.0012, 0.7992], ["O", 0.7576, 0.0682, 0.8654], ["O", 0.5445, 0.3084, 0.7481], ["Sn", 0.4362, 0.4738, 0.7468], ["O", 0.2862, 0.6547, 0.7874], ["Sn", 0.8903, 0.0388, 0.5953], ["O", 0.4775, 0.3786, 0.5615], ["O", 0.6844, 0.0705, 0.7196], ["O", 0.2497, 0.5529, 0.8608], ["O", 0.5995, 0.6, 0.6028], ["Sn", 0.5819, 0.5237, 0.5431], ["Sn", 0.112, 0.5083, 0.9024], ["O", 0.2781, 0.8841, 0.5496], ["O", 0.5208, 0.7061, 0.9528], ["O", 0.3399, 0.5155, 0.619], ["O", 0.6231, 0.8335, 0.7983], ["Sn", 0.6501, 0.3652, 0.6857], ["O", 0.0413, 0.6985, 0.7893], ["O", 0.8292, 0.2237, 0.9414], ["O", 0.7604, 0.9518, 0.5623], ["Sn", 0.9676, 0.2659, 0.5088], ["O", 0.7459, 0.4701, 0.5258], ["O", 0.7794, 0.7158, 0.5471], ["O", 0.1435, 0.6882, 0.6104], ["O", 0.2805, 0.278, 0.4774], ["O", 0.3308, 0.6997, 0.6883], ["O", 0.4719, 0.801, 0.6249], ["O", 0.4767, 0.4577, 0.8992], ["O", 0.7951, 0.6121, 0.7881], ["Zr", 0.459, 0.6206, 0.6455], ["O", 0.9976, 0.9835, 0.7085], ["O", 0.9403, 0.9477, 0.4642], ["O", 0.5383, 0.2231, 0.9506], ["O", 0.9056, 0.215, 0.5772], ["Sn", 0.884, 0.3548, 0.8562], ["O", 0.7126, 0.5235, 0.9547], ["O", 0.2118, 0.3324, 0.8975], ["O", 0.3685, 0.877, 0.8072], ["Sn", 0.0249, 0.8592, 0.7562], ["O", 0.4978, 0.6815, 0.8575], ["O", 0.7086, 0.845, 0.4789], ["O", 0.9485, 0.4344, 0.908], ["O", 0.4485, 0.9657, 0.4686], ["O", 0.0007, 0.9809, 0.5459], ["Sn", 0.3563, 0.3863, 0.8591], ["O", 0.0579, 0.2306, 0.9583], ["Sn", 0.1623, 0.1756, 0.7947], ["Sn", 0.327, 0.3919, 0.5231], ["Sn", 0.6136, 0.2914, 0.8119], ["Sn", 0.3796, 0.946, 0.6014], ["O", 0.8834, 0.8556, 0.8264], ["Sn", 0.1261, 0.3525, 0.6987], ["Zr", 0.9052, 0.6783, 0.8378], ["O", 0.6963, 0.0136, 0.9563], ["O", 0.9985, 0.4932, 0.8291], ["Zr", 0.5934, 0.5876, 0.9112], ["O", 0.534, 0.2262, 0.6682], ["O", 0.3043, 0.7564, 0.4733], ["O", 0.2276, 0.3565, 0.8094], ["O", 0.2721, 0.2767, 0.6722], ["O", 0.9834, 0.4752, 0.5714], ["O", 0.4856, 0.4661, 0.6836], ["O", 0.8321, 0.0542, 0.6549], ["Sn", 0.3704, 0.7965, 0.7454], ["O", 0.0427, 0.6874, 0.8843], ["O", 0.9622, 0.4835, 0.478], ["Zr", 0.6432, 0.796, 0.5863], ["O", 0.0771, 0.4542, 0.6463], ["O", 0.1183, 0.1182, 0.4454], ["O", 0.895, 0.3935, 0.9945], ["O", 0.7299, 0.6311, 0.8651], ["O", 0.5747, 0.0944, 0.7916], ["O", 0.801, 0.304, 0.7179], ["Zr", 0.1395, 0.1575, 0.908], ["Sn", 0.8934, 0.5795, 0.529], ["O", 0.3696, 0.3748, 0.9832], ["O", 0.246, 0.1129, 0.8516], ["O", 0.0642, 0.2268, 0.7443], ["O", 0.367, 0.872, 0.9847], ["O", 0.9745, 0.8808, 0.6187], ["O", 0.6052, 0.6406, 0.4476], ["O", 0.1994, 0.854, 0.7302], ["O", 0.2052, 0.0165, 0.9492], ["O", 0.2269, 0.5404, 0.5328], ["O", 0.8731, 0.8769, 0.9873], ["O", 0.791, 0.3565, 0.7989], ["O", 0.8279, 0.7021, 0.4265], ["O", 0.0194, 0.4737, 0.738], ["O", 0.2531, 0.4634, 0.7348], ["Sn", 0.1684, 0.5087, 0.5926], ["O", 0.2721, 0.8324, 0.8904], ["Zr", 0.1058, 0.8379, 0.5717], ["O", 0.5172, 0.9274, 0.5578], ["Sn", 0.1081, 0.8445, 0.9143], ["O", 0.0034, 0.7369, 0.5264], ["O", 0.3317, 0.1333, 0.7678], ["Sn", 0.4232, 0.8367, 0.5109], ["O", 0.0054, 0.743, 0.6946], ["O", 0.0638, 0.7502, 0.9643], ["O", 0.4574, 0.9429, 0.7209]]}, "structure_after_r2scan": {"lattice_angstrom": [[10.88, 0.0, 0.0], [0.0, 10.88, 0.0], [0.0, 0.0, 31.562]], "sites_fractional": [["Si", 0.0197, 0.0152, 0.4287], ["Si", 0.2282, 0.2231, 0.4331], ["Si", 0.0297, 0.5183, 0.4321], ["Si", 0.2407, 0.7202, 0.4306], ["Si", 0.5192, 0.0229, 0.4288], ["Si", 0.7383, 0.2161, 0.4319], ["Si", 0.52, 0.5223, 0.4361], ["Si", 0.6989, 0.7585, 0.439], ["Si", 0.1257, 0.3672, 0.3904], ["Si", 0.3743, 0.1288, 0.3887], ["Si", 0.1342, 0.8716, 0.3901], ["Si", 0.3777, 0.6141, 0.388], ["Si", 0.6317, 0.3754, 0.3943], ["Si", 0.8769, 0.1196, 0.3858], ["Si", 0.6161, 0.877, 0.3856], ["Si", 0.8915, 0.6199, 0.3882], ["Si", 0.9984, 0.2505, 0.3445], ["Si", 0.2525, 0.9998, 0.3454], ["Si", 0.0047, 0.754, 0.3448], ["Si", 0.2484, 0.4941, 0.3453], ["Si", 0.5023, 0.2568, 0.3469], ["Si", 0.75, 0.9963, 0.3439], ["Si", 0.4954, 0.7461, 0.3442], ["Si", 0.7513, 0.5004, 0.3472], ["Si", 0.125, 0.125, 0.3016], ["Si", 0.375, 0.375, 0.3016], ["Si", 0.125, 0.625, 0.3016], ["Si", 0.375, 0.875, 0.3016], ["Si", 0.625, 0.125, 0.3016], ["Si", 0.875, 0.375, 0.3016], ["Si", 0.625, 0.625, 0.3016], ["Si", 0.875, 0.875, 0.3016], ["Si", 0.0, 0.0, 0.2585], ["Si", 0.25, 0.25, 0.2585], ["Si", 0.0, 0.5, 0.2585], ["Si", 0.25, 0.75, 0.2585], ["Si", 0.5, 0.0, 0.2585], ["Si", 0.75, 0.25, 0.2585], ["Si", 0.5, 0.5, 0.2585], ["Si", 0.75, 0.75, 0.2585], ["Si", 0.125, 0.375, 0.2154], ["Si", 0.375, 0.125, 0.2154], ["Si", 0.125, 0.875, 0.2154], ["Si", 0.375, 0.625, 0.2154], ["Si", 0.625, 0.375, 0.2154], ["Si", 0.875, 0.125, 0.2154], ["Si", 0.625, 0.875, 0.2154], ["Si", 0.875, 0.625, 0.2154], ["Si", 0.0, 0.25, 0.1724], ["Si", 0.25, 0.0, 0.1724], ["Si", 0.0, 0.75, 0.1724], ["Si", 0.25, 0.5, 0.1724], ["Si", 0.5, 0.25, 0.1724], ["Si", 0.75, 0.0, 0.1724], ["Si", 0.5, 0.75, 0.1724], ["Si", 0.75, 0.5, 0.1724], ["Si", 0.125, 0.125, 0.1293], ["Si", 0.375, 0.375, 0.1293], ["Si", 0.125, 0.625, 0.1293], ["Si", 0.375, 0.875, 0.1293], ["Si", 0.625, 0.125, 0.1293], ["Si", 0.875, 0.375, 0.1293], ["Si", 0.625, 0.625, 0.1293], ["Si", 0.875, 0.875, 0.1293], ["Si", 0.997, 0.0096, 0.0861], ["Si", 0.253, 0.2424, 0.0847], ["Si", 0.9958, 0.5051, 0.0857], ["Si", 0.2485, 0.7493, 0.0861], ["Si", 0.4983, 0.0018, 0.0843], ["Si", 0.7462, 0.2505, 0.0845], ["Si", 0.5014, 0.5001, 0.0847], ["Si", 0.7474, 0.7487, 0.0861], ["Si", 0.1409, 0.3904, 0.0489], ["Si", 0.3784, 0.1267, 0.0368], ["Si", 0.1279, 0.887, 0.0465], ["Si", 0.3702, 0.6212, 0.0422], ["Si", 0.6247, 0.3762, 0.0396], ["Si", 0.8676, 0.1255, 0.0402], ["Si", 0.6169, 0.8661, 0.0429], ["Si", 0.8744, 0.6306, 0.0414], ["Si", 0.9237, 0.2488, 0.9808], ["Si", 0.2676, 0.9763, 0.9974], ["Si", 0.983, 0.787, 0.006], ["Si", 0.2687, 0.4752, 0.9975], ["Si", 0.4835, 0.2736, 0.9932], ["Si", 0.7599, 0.9704, 0.0017], ["Si", 0.4731, 0.765, 0.9976], ["Si", 0.7749, 0.4824, 0.999], ["Sn", 0.4324, 0.0489, 0.8346], ["Zr", 0.924, 0.3512, 0.6202], ["O", 0.9993, 0.207, 0.8585], ["O", 0.756, 0.3793, 0.6347], ["O", 0.7261, 0.5349, 0.7111], ["O", 0.2007, 0.5431, 0.9589], ["Sn", 0.8477, 0.4732, 0.7506], ["Sn", 0.7159, 0.9785, 0.7696], ["O", 0.5097, 0.6798, 0.7533], ["Sn", 0.931, 0.033, 0.8394], ["Sn", 0.3354, 0.7163, 0.8436], ["O", 0.4007, 0.118, 0.6058], ["Zr", 0.3854, 0.2869, 0.6232], ["Sn", 0.874, 0.8623, 0.6769], ["O", 0.5271, 0.6952, 0.5353], ["O", 0.0327, 0.9906, 0.8932], ["O", 0.7391, 0.8035, 0.6409], ["O", 0.2425, 0.3273, 0.5769], ["O", 0.4665, 0.2613, 0.8442], ["Zr", 0.6864, 0.1455, 0.9153], ["O", 0.2256, 0.9108, 0.6297], ["O", 0.9902, 0.2487, 0.6702], ["Zr", 0.8954, 0.1422, 0.7138], ["Sn", 0.8687, 0.8687, 0.5153], ["Sn", 0.1697, 0.7832, 0.6713], ["O", 0.8178, 0.8497, 0.7381], ["O", 0.5528, 0.4906, 0.8047], ["O", 0.4744, 0.4759, 0.4844], ["Sn", 0.1496, 0.515, 0.7861], ["O", 0.6271, 0.1194, 0.443], ["Zr", 0.5078, 0.1359, 0.7268], ["Zr", 0.634, 0.6758, 0.8073], ["O", 0.8596, 0.0883, 0.7818], ["O", 0.7101, 0.3054, 0.8705], ["O", 0.8099, 0.2467, 0.4756], ["O", 0.1344, 0.6201, 0.4435], ["O", 0.0884, 0.009, 0.801], ["O", 0.7703, 0.0526, 0.8682], ["O", 0.5405, 0.3268, 0.7492], ["Sn", 0.4391, 0.4999, 0.7512], ["O", 0.3121, 0.6085, 0.7895], ["Sn", 0.9032, 0.033, 0.5973], ["O", 0.4791, 0.3788, 0.5611], ["O", 0.6913, 0.0845, 0.718], ["O", 0.2537, 0.5542, 0.8657], ["O", 0.6005, 0.597, 0.6032], ["Sn", 0.5857, 0.5212, 0.5431], ["Sn", 0.1116, 0.5137, 0.9057], ["O", 0.2883, 0.8757, 0.551], ["O", 0.5281, 0.7083, 0.9542], ["O", 0.3435, 0.5038, 0.6236], ["O", 0.6321, 0.8556, 0.8027], ["Sn", 0.655, 0.3791, 0.6876], ["O", 0.0685, 0.6932, 0.791], ["O", 0.8276, 0.2205, 0.9427], ["O", 0.7731, 0.9485, 0.5636], ["Sn", 0.9698, 0.2607, 0.5061], ["O", 0.7511, 0.467, 0.5285], ["O", 0.7879, 0.7114, 0.5485], ["O", 0.1498, 0.6842, 0.6135], ["O", 0.28, 0.2819, 0.4773], ["O", 0.3331, 0.7058, 0.689], ["O", 0.4843, 0.8031, 0.6271], ["O", 0.4792, 0.4684, 0.8999], ["O", 0.8106, 0.6205, 0.7876], ["Zr", 0.4602, 0.6224, 0.6459], ["O", 0.9968, 0.9825, 0.7131], ["O", 0.9408, 0.9627, 0.4679], ["O", 0.5382, 0.2216, 0.9493], ["O", 0.9178, 0.2084, 0.5793], ["Sn", 0.8868, 0.3559, 0.8589], ["O", 0.7167, 0.5228, 0.9541], ["O", 0.2055, 0.3388, 0.9025], ["O", 0.3566, 0.8597, 0.8041], ["Sn", 0.0318, 0.8594, 0.7605], ["O", 0.5105, 0.6901, 0.8576], ["O", 0.7148, 0.8418, 0.4809], ["O", 0.9469, 0.4418, 0.9099], ["O", 0.4528, 0.969, 0.4703], ["O", 0.0135, 0.9738, 0.549], ["Sn", 0.349, 0.3855, 0.8657], ["O", 0.0597, 0.228, 0.9615], ["Sn", 0.189, 0.1701, 0.7948], ["Sn", 0.3298, 0.3945, 0.5224], ["Sn", 0.6189, 0.309, 0.8112], ["Sn", 0.3893, 0.9421, 0.6018], ["O", 0.9153, 0.8532, 0.8195], ["Sn", 0.1361, 0.3459, 0.6992], ["Zr", 0.9193, 0.6756, 0.8384], ["O", 0.6934, 0.012, 0.9585], ["O", 0.0067, 0.4931, 0.831], ["Zr", 0.5998, 0.5954, 0.9107], ["O", 0.5333, 0.2462, 0.6705], ["O", 0.3092, 0.7559, 0.4739], ["O", 0.2298, 0.3555, 0.8122], ["O", 0.2746, 0.2636, 0.6703], ["O", 0.9892, 0.4778, 0.5734], ["O", 0.5006, 0.4949, 0.6899], ["O", 0.8412, 0.0502, 0.6561], ["Sn", 0.3813, 0.8152, 0.743], ["O", 0.046, 0.6888, 0.8872], ["O", 0.9672, 0.4804, 0.4784], ["Zr", 0.6517, 0.7927, 0.5867], ["O", 0.0841, 0.4466, 0.6471], ["O", 0.1186, 0.1224, 0.4463], ["O", 0.8964, 0.3904, 0.9956], ["O", 0.7441, 0.6416, 0.8652], ["O", 0.5947, 0.1223, 0.7909], ["O", 0.8002, 0.3072, 0.7215], ["Zr", 0.1354, 0.1562, 0.9083], ["Sn", 0.8997, 0.5754, 0.5291], ["O", 0.3718, 0.3742, 0.9833], ["O", 0.2472, 0.1301, 0.8558], ["O", 0.0831, 0.2229, 0.7457], ["O", 0.3686, 0.869, 0.986], ["O", 0.9885, 0.877, 0.6226], ["O", 0.609, 0.6401, 0.4485], ["O", 0.2036, 0.86, 0.7307], ["O", 0.2034, 0.0074, 0.9502], ["O", 0.238, 0.5458, 0.5365], ["O", 0.8742, 0.8782, 0.9886], ["O", 0.8012, 0.3659, 0.8011], ["O", 0.8338, 0.7023, 0.4281], ["O", 0.027, 0.468, 0.7391], ["O", 0.2618, 0.4514, 0.734], ["Sn", 0.1751, 0.5045, 0.5946], ["O", 0.28, 0.822, 0.8896], ["Zr", 0.1162, 0.8304, 0.5723], ["O", 0.5267, 0.9222, 0.5583], ["Sn", 0.1221, 0.8447, 0.916], ["O", 0.0095, 0.7343, 0.5267], ["O", 0.3558, 0.1227, 0.7741], ["Sn", 0.4319, 0.8343, 0.5103], ["O", 0.0095, 0.7428, 0.6987], ["O", 0.067, 0.7528, 0.9652], ["O", 0.4713, 0.9572, 0.7196]]}, "definitions": "The barrier for holes is the channel's valence edge less the insulator's, and that for electrons is the insulator's conduction edge less the channel's. By our own rule, the glass's valence edge passes over one filled level for every 20 anions, which in oxides usually puts it 0.2 to 0.7 eV under the highest, and with nitrogen can put it further. Its conduction edge passes over up to as many empty levels that are spread over fewer than ten atoms.", "notes_on_the_results": {"why_null": "Most of this design's stacks have no gap, so charge can cross their interfaces and pin the line-up. The mean barriers are left null, as are those of each stack with no gap."}, "run_times": ["r²SCAN and HSE06 on the channel's crystal in our DFT code (8 atoms): 26 s on 16 vCPUs (Intel Xeon).", "melt, quench and vibrations of the glass with PET-MAD, 6 runs (108 atoms): 1,077 to 2,449 s each on 4 vCPUs (AMD EPYC, Intel Xeon).", "r²SCAN relaxation of the glass in our DFT code, 6 runs (108 atoms): 269 to 759 s each on 16 vCPUs (AMD EPYC, Intel Xeon).", "levels of the glass in our DFT code, once with HSE06 and twice with dielectric-dependent PBE0, 6 runs (108 atoms): 345 to 586 s each on 16 vCPUs (AMD EPYC, Intel Xeon).", "melt and quench of the insulator on the channel with PET-MAD, 10 runs (224 atoms): 591 to 1,166 s each on 16 vCPUs (AMD EPYC, Intel Xeon).", "r²SCAN relaxation of the stack in our DFT code, 10 runs (224 atoms): 145 to 538 s each on 16 vCPUs (AMD EPYC, Intel Xeon)."]}